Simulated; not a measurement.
{"formula": "Y8Sb3PTe4", "space_group": "R-3m", "property": "Bader charges", "method": {"name": "r²SCAN+rVV10, with Bader's analysis of the density", "program": "our DFT code", "known_error": "In our tests on over 100 crystals, our DFT code's and VASP's mean charges of an element differed by 0.01 e in the median, and by about 0.3 e at most, in perchlorates, where our DFT code's match a calculation with all the electrons."}, "notes": ["Sites are numbered by element in the order of the structure's list, and are given only where an element's atoms differ by 0.05 e or more.", "A Bader charge is not an oxidation state: in a salt it's usually smaller, and in an alloy it also counts how the atoms share the space.", "Our own script averages the atoms' charges, and gives any maximum of the density on a bond between two like atoms of a non-metal or metalloid to those atoms.", "Electrons between the atoms, as in an electride, count as an atom's unless the density has a maximum there.", "The values leave out spin–orbit coupling."], "values": {"mean_charges_e": {"Y": 1.71, "Sb": -1.88, "P": -2.14, "Te": -1.47}, "charges_of_unlike_sites_e": {"Te1": -1.41, "Te2": -1.49}, "mean_basin_volumes_Å3": {"Y": 16.8, "Sb": 40.7, "P": 33.6, "Te": 41.3}}, "structure": {"cell": {"a": 8.603, "c": 21.308}, "sites": [["Y", "6c", 0, 0, 0.246], ["Y", "18h", 0.158, 0.842, 0.5754], ["Sb", "9d", 0.5, 0, 0.5], ["P", "3b", 0, 0, 0.5], ["Te", "3a", 0, 0, 0], ["Te", "9e", 0.5, 0, 0]], "relaxed_in": "r²SCAN+rVV10", "starting_structure": "a calculated one from the Alexandria database"}, "ground_state": {"method": "r²SCAN+rVV10", "program": "our DFT code", "energy_above_hull_meV_per_atom": 20, "magnetic_order": "none"}, "run_times": {"this_property": ["Our DFT code, r²SCAN+rVV10 single point with Bader charges (16 atoms, 8×8×8 k-mesh): 28 s on 16 vCPUs (AMD EPYC)."]}}